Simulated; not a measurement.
{"formula": "YAlO3", "space_group": "Cmcm", "property": "effective masses", "method": {"name": "r²SCAN without spin–orbit coupling or phonons, as the bare bands' conductivity masses, averaged over each edge's carriers at 300 K", "program": "The DFT code and BoltzTraP2 26.3.1", "known_error": "In our tests against HSE06 with spin–orbit coupling, r²SCAN's mean masses were 8% off for the electrons of 12 semiconductors and 13% off for the holes of nine, which were mostly too light."}, "notes": ["A carrier's mass is the harmonic mean over directions.", "The distance to the next band is the least at one k-point, among the states within 0.1 eV of the edge.", "The remaining notes are on the crystal's structure and ground state.", "The gap in r²SCAN is typically 20 to 30% too narrow, by our tests."], "caution": "The crystal's structure or ground state is in some doubt; see the notes after the results.", "structure": {"cell": {"a": 11.502, "b": 6.621, "c": 10.081}, "sites": [["Y", "4a", 0, 0, 0], ["Y", "8e", 0.3309, 0, 0], ["Al", "4c", 0, 0.3917, 0.25], ["Al", "8g", 0.1353, 0.8013, 0.25], ["O", "4c", 0, 0.9286, 0.25], ["O", "8f", 0, 0.3135, 0.0836], ["O", "8g", 0.1293, 0.5346, 0.25], ["O", "16h", 0.1775, 0.156, 0.588]], "relaxed_in": "r²SCAN", "starting_structure": "a calculated one from the Materials Project"}, "values": {"electron_mass_mₑ": 0.45, "electron_masses_by_direction_mₑ": {"along b": 0.44, "along a": 0.44, "along c": 0.48}, "electron_density_of_states_mass_mₑ": 0.45, "effective_density_of_conduction_states_at_300_K_per_cm3": 7.5e+18, "conduction_bottom_at": "Γ", "distance_to_the_next_conduction_band_eV": 1.31, "hole_mass_mₑ": 1.4, "hole_masses_by_direction_mₑ": {"along c": 1.1, "along b": 1.6, "along a": 1.9}, "hole_density_of_states_mass_mₑ": 1.4, "effective_density_of_valence_states_at_300_K_per_cm3": 4.1e+19, "valence_top_at": "Γ", "distance_to_the_next_valence_band_eV": 0.12}, "ground_state": {"method": "r²SCAN", "program": "dft", "energy_above_hull_meV_per_atom": 76, "magnetic_order": "none"}, "notes_on_the_results": {"notes": ["The remaining notes are on the crystal's structure and ground state.", "The crystal lies 76 meV per atom above another structure of this formula, one from the Materials Project in space group Pnma."]}, "run_times": {"this_property": ["r²SCAN single point with band energies, 6 runs (30 atoms, 24 k-points): from 11 s (bands at 35 k-points) to 45 s (bands at 320 k-points) on 16 vCPUs (AMD EPYC), summing to 2.6 min.", "BoltzTraP2, band interpolation and Boltzmann transport (30 atoms, 5 bands, 273 irreducible k-points): 13 s on 4 vCPUs (AMD EPYC).", "Together these used 42 vCPU-minutes."]}}